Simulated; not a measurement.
{"film": "amorphous In–Ga–Zn oxide (In:Ga:Zn = 2:3:1)", "defect": "one N in place of an O", "series": "N atoms in place of O in amorphous In–Ga–Zn oxide (In:Ga:Zn = 2:3:1), from site to site", "method": "Plane-wave PAW DFT in our DFT code, at the one k-point (¼, ¼, ¼) and at the film's own fixed lattice. r²SCAN found the structures, with the middle of a smooth cutoff at 330 eV in the searches and then at 540 eV. HSE06, DD-PBE0 and HISS are single points at those structures, at 510 eV. DD-PBE0 has 1/ε∞ = 0.282 of exact exchange, by the film's calculated ε∞, and HISS is a double range-separated hybrid. An even number of electrons was relaxed without spin, and then tested for a lower magnetic state in r²SCAN, but not in the hybrids. \"HSE06, relaxed\" is no single point, but has each structure converged again in HSE06. At each charge DFT relaxed starting structures about the site. Where a first round of those gave a form of the wanted sort, with an even number of electrons, a learned potential proposed more. The lowest form of that sort was taken, which needn't be the lowest in the cell. Where hops were searched, it then settled, step by step, into any lower minimum that it reaches with its charge kept, either over less than 0.2 eV or, if that minimum is no hop away, by a way no higher than its lowest hop. The film wasn't annealed about it. At −1 it's the ion N³⁻ at the chosen O's site, or within 2.5 Å of it. At 0 that N has one hole, and at +1 it's bonded to a neighbouring O, wherever the two then lie. A lone N with two holes, or one that is bonded to several O, wasn't searched. A single hole counts as trapped if two atoms have at least 0.45 of its spin in r²SCAN, by Hirshfeld's moments. r²SCAN tends to spread a hole, and to distort the film too little about it. It may find none where a hybrid would, and the hybrids' single points may bind one too weakly. That, or a missed form, would make the correlation energy U too low. A formation energy has the Fermi level at the same method's conduction edge, counts N from ½N₂ and O from ½O₂ at rest, and has Kumagai and Oba's correction for a charge's images. A level (q/q′) is the Fermi level at which those charges' lowest forms tie. Unless they say otherwise, levels are counted from the same method's conduction edge in the perfect cell, with its atoms at rest, so a positive one is in the band. The valence edge is that cell's highest filled level, and a level under it means that the holes would rather be in the band. Two charges' forms may lie at different places, and what is calculated from both then includes the energy of that move. The edges are from a 2×2×2 mesh through Γ. Electrons that spread over more than a quarter of the atoms are the band's, and give no value. Atoms' charges and spins, lengths and harmonic wavenumbers are r²SCAN's, the last with all but the defect's own atoms held. A free energy adds the ideal gases, those atoms' modes and an O₂'s spin states, less the chosen O's three modes for each O of the film that those atoms include or replace, and no other change in the film's vibrations or edges. To see whether the glass itself had relaxed, each of r²SCAN's forms was undone and relaxed, which can miss a gain. A form one hop away wasn't, and may include one. It's the end of a hop that was recorded, and others may end lower. In, Ga and Zn count as bonded to O, F or N within 2.65, 2.35 and 2.5 Å, and to Cl within 0.35 more. Two anions are bonded within 2.1 Å, or 2.3 with Cl. A metal's count of O leaves out an added O₂. Its bond to O is broken or made if it passes that length by 0.15 Å on both sides. Coordinates are in Å from the middle of the defect's anions, or from the O that has most of a lone hole, as are a form's distances to the chosen site and to other forms. The film's change leaves out any atom that is added or taken out, with its bonds.", "film's_making": "The film is modelled by 8 cubic, periodic and stoichiometric cells of 174 atoms, with no surface and no hydrogen of their own. A learned potential cooled each from a melt, at 10 K/ps from 1,900 to 700 K, at no pressure. r²SCAN relaxed the cells to zero pressure, though a cube keeps a shear stress of about 1 GPa, and aged them: it put a vacancy (neutral, and +2) or a proton at each O, or a hydride beside each metal atom, relaxed, undid that and relaxed again, and kept any form that was over 0.04 eV lower with no O–O or metal–metal bond. A wider search can still find lower ones. A sputtered or ALD film isn't made so, and its structure may differ.", "known_errors": "At 30 sites of ten such defects in three compositions, r²SCAN's search was repeated with up to twice the starts and other random shakes. Of their 55 forms, 51 kept their energy within 0.05 eV. The other four differed by 0.3 to 0.5 eV (20 to 35% of r²SCAN's mean gap), two each way, so a search can miss a lower form. In cells four times as large, relaxed again in r²SCAN at the lower cutoff and with no new search, 55 formation energies moved by 0.13 eV, and 39 levels by 0.12 (root mean squares; both about 9% of that gap). Those of charged added O, of two holes and of two trapped electrons moved by up to 0.5. At the same structures, 16 r²SCAN levels differed in VASP by 0.04 eV, and 47 formation energies by 0.08 (root mean squares; 3 and 6% of that gap). From each method's conduction edge, 27 two-electron levels of added O, and of N, F or Cl in an O's place, lay on average 0.60 eV higher in r²SCAN than in the RPA with G₀W₀'s edge, and 0.42 higher in HSE06 (20 and 14% of G₀W₀'s gap). DD-PBE0's and HISS's differed from the RPA's by 2 and 4% of it (root mean squares).", "lab_check": "No energy or level of this defect in an amorphous film was compared with a measurement, so those and their trends with composition are unchecked. In crystals, the enthalpies of making Zn₃N₂, GaN and InN from their metals' oxides and N₂, with O₂ given off, were compared with measured ones, at 298 K and with r²SCAN's harmonic modes. HSE06's were 8% too low (0.39 eV for each N; a root mean square), which misses our bar of 0.2 eV, DD-PBE0's 8%, r²SCAN's 6% and HISS's 3%. HSE06's changes between metals were off by 22% of the measured changes, within our bar of 50%. In crystalline ZnO, the (0/−1) level's depth under the conduction edge was compared with a measured optical threshold. HSE06's was 45% too shallow (0.95 eV), which misses our bar of 0.3 eV, r²SCAN's 72%, DD-PBE0's 30% and HISS's 27%, though a threshold can overstate a level's depth. There HSE06 puts most of the neutral form's hole on N, as is observed. The level's change between oxides is unchecked. HSE06's gap of amorphous InGaZnO₄ is 21% under measured ones, and DD-PBE0's and HISS's are 8 to 9% over.", "cell": {"atoms": "In24 Ga36 Zn12 O102", "side_Å": 12.98, "film's_density_g/cm³": 5.81}, "site": "cell 2, site 158 (In2Ga), an O that was chosen at random, apart from its cell's others", "that_O_in_the_perfect_film": {"its_metals_(and_how_many_O_each_has)": "Ga at 1.87 Å (4 O), In at 2.12 Å (6 O), In at 2.14 Å (5 O)", "Bader_charge_e": -1.29, "electron's_potential_energy_over_the_mean_at_O_eV": 0.18, "atoms_within_3.5_Å_of_it_xyz": "O 0.00 0.00 0.00; Ga -0.85 1.62 0.39; In 2.09 0.32 -0.15; In -1.22 -1.35 1.14; O -1.95 0.64 1.48; O 1.55 -1.03 -1.92; O -1.80 1.69 -1.24; O 2.23 -0.38 1.83; In -2.55 -0.21 -1.56; O -0.55 -3.07 -0.02; O 0.11 3.04 0.88; Zn -0.25 -2.43 -2.11; O -2.83 -1.71 -0.20"}, "cell's_gap_eV": {"r²SCAN": 1.59, "HSE06": 2.67, "DD-PBE0": 3.68, "HISS": 3.64, "HSE06, relaxed": 2.68}, "calculated_static_permittivity_in_the_correction": 12.9, "charges": [{"charge": "+1", "starting_structures": "33", "it_is": "N bonded to an O", "bonds": ["O–N at 1.510 Å"], "its_anions": [{"atom": "O", "its_metals_(and_how_many_O_each_has)": "Ga at 2.07 Å (5 O), Ga at 2.17 Å (6 O), In at 2.51 Å (5 O)", "Bader_charge_e": -0.86}, {"atom": "N", "its_metals_(and_how_many_O_each_has)": "Ga at 2.01 Å (3 O), In at 2.13 Å (5 O), In at 2.28 Å (4 O)", "Bader_charge_e": -0.88}], "from_the_chosen_site_Å": 1.93, "film's_change": {"furthest_move": "O by 0.86 Å", "move_over_0.5_Å": "1 O and 1 Ga", "bonds_made": "1 Ga–O"}, "atoms_within_3.5_Å_xyz": "O 0.57 -0.11 0.49; N -0.57 0.11 -0.49; In 0.96 0.71 -1.85; Ga 1.34 1.55 1.46; Ga -1.72 1.72 -0.79; Ga 2.09 -1.55 -0.07; In -2.40 -1.22 -0.21; O 2.16 1.92 -0.28; O 0.86 -2.60 -1.09; O -0.25 2.34 1.86; O 2.45 -0.83 -1.87; O -3.25 0.77 -0.37; O 1.75 -2.38 1.60; O 1.64 0.45 3.02; O 0.29 -0.65 -3.41", "its_own_atoms'_wavenumbers_cm⁻¹": [782, 540, 500, 364, 318, 271], "highest_filled_Kohn–Sham_level,_where_it's_over_the_valence_edge_and_lies_at_the_defect,_from_the_conduction_edge_eV": {"HSE06": -2.46, "DD-PBE0": -3.46, "HISS": -3.36, "HSE06, relaxed": -2.39}, "formation_energy_eV": {"r²SCAN": 5.04, "HSE06": 5.22, "DD-PBE0": 5.72, "HISS": 5.95, "HSE06, relaxed": 5.25}, "of_which_the_images'_correction_in_r²SCAN_eV": 0.1, "to_add_for_a_free_energy_eV": {"against": "1 bar of N₂ and 0.2 bar of O₂"}}, {"charge": "0", "starting_structures": "9, of which 1 shared their charge with a band, or had no bond to hold it", "its_anions": [{"atom": "N", "its_metals_(and_how_many_O_each_has)": "Ga at 1.92 Å (3 O), In at 2.11 Å (5 O), In at 2.18 Å (4 O)", "Bader_charge_e": -1.11, "spin": 0.78}], "atoms_with_at_least_0.1_of_the_hole's_spin": [{"atom": "N", "its_metals_(and_how_many_O_each_has)": "Ga at 1.92 Å (3 O), In at 2.11 Å (5 O), In at 2.18 Å (4 O)", "Bader_charge_e": -1.11, "spin": 0.78, "is_the_defect's_own_atom": true}], "from_the_chosen_site_Å": 0.26, "film's_change": {"furthest_move": "In by 0.14 Å"}, "atoms_within_3.5_Å_xyz": "N 0.00 0.00 0.00; Ga -1.01 1.61 0.20; In 2.05 0.37 -0.33; In -1.41 -1.38 0.91; O -2.20 0.62 1.20; O 1.35 -1.02 -2.13; O 2.15 -0.38 1.67; O -1.89 1.59 -1.48; O -0.17 3.11 0.70; O -0.74 -3.13 -0.26; In -2.81 -0.24 -1.75; Zn -0.45 -2.46 -2.35", "formation_energy_eV": {"r²SCAN": 4.59, "HSE06": 4.62, "DD-PBE0": 4.62, "HISS": 4.67, "HSE06, relaxed": 4.62}}, {"charge": "−1", "starting_structures": "25", "it_is": "a nitride ion", "its_anions": [{"atom": "N", "its_metals_(and_how_many_O_each_has)": "Ga at 1.96 Å (3 O), In at 2.16 Å (4 O), Zn at 2.21 Å (4 O), In at 2.22 Å (4 O), In at 2.52 Å (4 O)", "Bader_charge_e": -1.56}], "from_the_chosen_site_Å": 0.45, "film's_change": {"furthest_move": "Zn by 0.67 Å", "move_over_0.5_Å": "1 Zn", "bonds_broken": "1 Zn–O"}, "atoms_within_3.5_Å_xyz": "N 0.00 0.00 0.00; Ga -0.63 1.75 0.63; In -1.05 -1.16 1.49; Zn 0.15 -1.64 -1.47; In 2.16 0.50 0.14; In -2.25 0.00 -1.14; O -1.62 0.89 1.92; O 1.97 -0.75 -1.68; O -1.73 2.04 -0.88; O -0.38 -2.93 0.37; O -2.72 -1.53 0.19; O 2.42 -0.12 2.13; O -1.50 -1.26 -2.62; O 0.37 3.15 1.19", "its_own_atoms'_wavenumbers_cm⁻¹": [597, 516, 380], "highest_filled_Kohn–Sham_level,_where_it's_over_the_valence_edge_and_lies_at_the_defect,_from_the_conduction_edge_eV": {"r²SCAN": -1.21, "HSE06": -2.11, "DD-PBE0": -3.08, "HISS": -2.88, "HSE06, relaxed": -2.17}, "formation_energy_eV": {"r²SCAN": 4.07, "HSE06": 3.82, "DD-PBE0": 3.43, "HISS": 3.69, "HSE06, relaxed": 3.78}, "of_which_the_images'_correction_in_r²SCAN_eV": 0.12, "to_add_for_a_free_energy_eV": {"against": "1 bar of N₂ and 0.2 bar of O₂", "100 °C": -0.06}}], "between_the_charges'_forms_in_r²SCAN_Å": {"+1 and 0": 1.7, "+1 and −1": 2.3, "0 and −1": 0.7}, "levels_from_the_conduction_edge_eV": {"(+1/−1)": {"r²SCAN": -0.48, "HSE06": -0.7, "DD-PBE0": -1.14, "HISS": -1.13, "HSE06, relaxed": -0.73}, "(+1/0)": {"r²SCAN": -0.45, "HSE06": -0.6, "DD-PBE0": -1.1, "HISS": -1.28, "HSE06, relaxed": -0.63}, "(0/−1)": {"r²SCAN": -0.52, "HSE06": -0.79, "DD-PBE0": -1.18, "HISS": -0.98, "HSE06, relaxed": -0.84}}, "those_levels_over_the_valence_edge_eV": {"(+1/−1)": {"r²SCAN": 1.11, "HSE06": 1.97, "DD-PBE0": 2.54, "HISS": 2.51, "HSE06, relaxed": 1.95}, "(+1/0)": {"r²SCAN": 1.14, "HSE06": 2.06, "DD-PBE0": 2.58, "HISS": 2.36, "HSE06, relaxed": 2.06}, "(0/−1)": {"r²SCAN": 1.07, "HSE06": 1.88, "DD-PBE0": 2.5, "HISS": 2.66, "HSE06, relaxed": 1.84}}, "correlation_energy_U,_the_second_electron's_level_less_the_first's_eV": {"r²SCAN": -0.07, "HSE06": -0.19, "DD-PBE0": -0.08, "HISS": 0.3, "HSE06, relaxed": -0.22}, "stablest_of_these_charges_at_the_conduction_edge,_before_any_hop": {"r²SCAN": "−1", "HSE06": "−1", "DD-PBE0": "−1", "HISS": "−1", "HSE06, relaxed": "−1"}, "those_methods_agree_on_it": true, "formation_energy_of_this_site's_bare_vacancy,_before_any_settling_elsewhere,_by_charge_eV": {"+2": {"r²SCAN": 3.03, "HSE06": 3.28, "DD-PBE0": 4.19, "HISS": 4.26, "HSE06, relaxed": 3.33}, "0": {"r²SCAN": 3.12, "HSE06": 3.03, "DD-PBE0": 3.18, "HISS": 3.63, "HSE06, relaxed": 3.01}}, "energy_of_filling_it_from_½N₂,_with_electrons_at_the_conduction_edge_eV": {"from charge 0 to −1": {"r²SCAN": 0.95, "HSE06": 0.79, "DD-PBE0": 0.25, "HISS": 0.07, "HSE06, relaxed": 0.77}, "from charge +2 to −1": {"r²SCAN": 1.04, "HSE06": 0.55, "DD-PBE0": -0.75, "HISS": -0.57, "HSE06, relaxed": 0.45}}, "note_on_the_runs": "A run of rough relaxations has up to four, with the time of all and the steps of the longest.", "run_times": ["rough r²SCAN relaxations of a search, in our DFT code, 29 runs (174 atoms): 63 to 2,932 s each on 4 vCPUs (AMD EPYC, Intel Xeon).", "relaxations with a learned potential, and not DFT, 2 runs (174 atoms): 6 to 8 s each on one shared H100.", "r²SCAN relaxation and single point, in our DFT code, 4 runs (174 atoms): 306 to 811 s each on 8 vCPUs (AMD EPYC, Intel Xeon).", "single points in HSE06, DD-PBE0, HISS, with the search for lower states, in our DFT code, 3 runs (174 atoms): 80 to 93 s each on one H100.", "HSE06 relaxation and single point, in our DFT code, 3 runs (174 atoms): 26 to 46 s each on one H100.", "r²SCAN force constants by finite differences, in our DFT code, 3 runs (174 atoms): 200 to 798 s each on 8 vCPUs (AMD EPYC, Intel Xeon).", "the molecule N₂ in each method, with its modes, in our DFT code (2 atoms): 356 s on 8 vCPUs (Intel Xeon).", "the molecule O₂ in each method, in our DFT code (2 atoms): 42 s on one H200.", "single points in HSE06, DD-PBE0, HISS, with the search for lower states, in our DFT code (174 atoms): 1,868 s on 16 vCPUs (Intel Xeon).", "HSE06 relaxation and single point, in our DFT code (174 atoms): 1,232 s on 16 vCPUs (Intel Xeon).", "single points in r²SCAN, HSE06, DD-PBE0, HISS, with the search for lower states, in our DFT code (174 atoms): 2,889 s on 32 vCPUs (AMD EPYC).", "single points in HSE06, with the search for lower states, in our DFT code (174 atoms): 39 s on one H100."]}